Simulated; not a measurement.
{"formula": "YBiV2O8", "space_group": "I-4m2", "property": "band gap under pressure", "method": {"name": "r²SCAN, from cells of slightly less and more volume with the shape and atoms relaxed, at 0 K", "program": "dft", "known_error": "In our tests of r²SCAN on nine mostly stiff crystals without moments, the gap's dE/d ln V was on average 1.0 eV from the measured one and its dE/dP 7 meV per GPa, though a soft crystal's error per GPa can be many times that."}, "notes": ["The slopes leave out spin–orbit coupling, which can change them."], "values": {"gap_slope_with_pressure_meV_per_GPa": -28.1, "gap_slope_with_log_volume_eV": 3.62, "least_direct_gap_slope_with_log_volume_eV": 2.28, "hydrostatic_bulk_modulus_GPa": 129}, "structure": {"cell": {"a": 7.219, "c": 6.362}, "sites": [["Y", "2a", 0, 0, 0], ["Bi", "2c", 0, 0.5, 0.25], ["V", "2b", 0, 0, 0.5], ["V", "2d", 0, 0.5, 0.75], ["O", "8i", 0.1795, 0, 0.6749], ["O", "8i", 0.3148, 0, 0.0816]], "relaxed_in": "r²SCAN", "starting_structure": "a calculated one from the Materials Project"}, "ground_state": {"method": "r²SCAN", "program": "dft", "energy_above_hull_meV_per_atom": 5, "band_gap_eV": 3.06, "band_gap_with_spin_orbit_eV": 3.02, "magnetic_order": "none"}, "notes_on_the_results": {"notes": ["With 2% less and more volume (steps of 0.02 in ln V), and the shape and atoms relaxed, the pressure changes by +2.72 and −2.43 GPa, which is a bulk modulus of 129 GPa. Each 1% of volume changes a by 0.41% and c by 0.17%.", "The r²SCAN gap changes by −75 meV when squeezed and by +69 meV when stretched, so dE/d ln V is 3.62 eV and dE/dP is −28.1 meV per GPa.", "The least direct gap changes by −49 meV when squeezed and by +43 meV when stretched, so its dE/d ln V is 2.28 eV and its dE/dP is −17.7 meV per GPa.", "The remaining notes are on the crystal's structure and ground state.", "Without spin–orbit coupling, a wide gap in r²SCAN of an oxide of Bi is typically within about 10% of the measured edge of absorption."]}, "run_times": {"this_property": ["r²SCAN relaxation in a fixed cell, 5 runs (12 atoms, 6×6×6 k-mesh): from 8 s (1 step) to 27 s (4 steps) on 16 vCPUs (AMD EPYC), summing to 70 s.", "r²SCAN single point with band energies, 3 runs (12 atoms, 4×4×4 k-mesh, bands at 40 k-points): 13 to 18 s each on 4 vCPUs (AMD EPYC), summing to 48 s.", "Together these used 22 vCPU-minutes."]}}